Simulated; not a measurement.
{"material": "amorphous Ti₀.₆Si₀.₄O₁.₄₅N₀.₃₆ on GaN", "family": "amorphous insulators on GaN and silicon carbide", "design": {"channel": "GaN", "host": "Ti", "guest": "Si", "share": 0.4, "nitrogen": 0.2}, "what": "one periodic stack of amorphous Ti₀.₆Si₀.₄O₁.₄₅N₀.₃₆ and GaN(0001), with two interfaces", "formula": "Ga120Ti24H18N136O65Si16", "method": "Quenched from the melt with the learned potential PET-MAD, and partly relaxed in r²SCAN with the channel's inner planes held. The barriers use this stack's line-up, HSE06 edges for the channel, and dielectric-dependent PBE0 edges for the vibrating glass. The channel is two mirrored halves, whose backs are capped with hydrogen and face each other across a gap.", "check_against_measurements": {"summary": "Barriers for holes were compared with 18 photoemission values from three groups, mostly of simple oxides on GaN. A change of insulator within one group's values was 0.63 eV off, against 1.03 eV for predicting no change, but among the metal oxides alone it was hardly better than predicting no change. Barriers for electrons failed the same check (1.6 eV off, no better than no change), and oxynitrides, the interface's own dipole and the other properties are unchecked.", "properties": {"barrier for holes": {"bar": "missed, with an error in a change of 0.63 eV, where 0.5 was allowed and predicting no change gives 1.03", "least_change_taken_as_resolved": "0.65 eV"}}, "failed": {"barrier for electrons": "an error in a change of 1.63 eV, against a bar of 0.50 and 1.60 for predicting no change"}}, "known_limit": "Against 12 measured cases on GaN and SiC, ten of this method's conduction edges were within about 0.8 eV, as often high as low. MgO's was about 3 eV too low, and that of an oxide of Al and Ti 1.5 eV too high. So a change in the barrier for electrons between insulators was no better than predicting none.", "caveats": ["By our own rule, a cell is partly crystallised if its cations' strongest Bragg peak is over half a perfect crystal's. Glassy ones have 0.15 to 0.4 of it, and some lie between.", "The hybrid's gaps of these glasses can miss those of real films by about 2 eV either way. Silica's is 9.9 eV against a measured 8.9 (Afanas'ev and Stesmans, 2000), and MgO's barriers on GaN are 2.3 eV for holes and 0.1 for electrons, against a measured 1.2 and 2.8 (Supardan and colleagues, 2019)."], "against_photoemission": "This very pair wasn't compared. In the check's TiO₂ on GaN, the insulator's conduction edge over the channel's valence edge is 0.53 eV above one group's measured value, and the barrier for holes is 0.34 eV above one group's measured value. Nitrogen moves the valence edge, and this design may miss by another amount.", "quench_ps": 13.8, "partly_crystallised": false, "strongest_bragg_peak_of_the_cations": 0.201, "barriers_ev": {"electrons": 1.167, "holes": 0.399}, "r2scan_gap_at_one_k_point_ev": 1.885, "largest_force_left_ev_angstrom": 0.058, "structure_from_learned_potential": {"lattice_angstrom": [[9.567, 5.524, 0.0], [-9.567, 5.524, 0.0], [0.0, 0.0, 45.341]], "sites_fractional": [["Ga", 0.999, 0.5025, 0.6171], ["Ga", 0.1591, 0.8353, 0.6186], ["Ga", 0.0052, 0.01, 0.621], ["Ga", 0.1697, 0.3382, 0.621], ["Ga", 0.3368, 0.6709, 0.6178], ["Ga", 0.3432, 0.1781, 0.6195], ["Ga", 0.5038, 0.505, 0.6183], ["Ga", 0.6631, 0.8355, 0.6169], ["Ga", 0.4998, 0.0048, 0.6169], ["Ga", 0.6746, 0.3431, 0.6156], ["Ga", 0.8308, 0.6821, 0.6185], ["Ga", 0.8316, 0.1705, 0.6216], ["N", 0.167, 0.6712, 0.6053], ["N", 0.3292, 0.0022, 0.6062], ["N", 0.1738, 0.1747, 0.6053], ["N", 0.3346, 0.5031, 0.6053], ["N", 0.4985, 0.8378, 0.603], ["N", 0.5068, 0.3408, 0.6029], ["N", 0.6645, 0.6718, 0.6024], ["N", 0.8343, 0.0052, 0.6068], ["N", 0.6687, 0.1725, 0.6046], ["N", 0.8383, 0.5144, 0.6044], ["N", 0.0013, 0.8436, 0.6043], ["N", 0.9998, 0.3346, 0.6058], ["Ga", 0.167, 0.6676, 0.5616], ["Ga", 0.3323, 0.0005, 0.562], ["Ga", 0.1678, 0.1678, 0.5623], ["Ga", 0.3334, 0.4996, 0.5619], ["Ga", 0.4998, 0.8333, 0.5607], ["Ga", 0.5003, 0.3343, 0.5607], ["Ga", 0.6662, 0.6667, 0.5606], ["Ga", 0.8341, 0.001, 0.5625], ["Ga", 0.6677, 0.1673, 0.5613], ["Ga", 0.8342, 0.5027, 0.5611], ["Ga", 0.0001, 0.835, 0.5615], ["Ga", 0.0002, 0.3326, 0.5622], ["N", 0.0, 0.5, 0.5474], ["N", 0.1667, 0.8333, 0.5474], ["N", 0.0, 0.0, 0.5474], ["N", 0.1667, 0.3333, 0.5474], ["N", 0.3333, 0.6667, 0.5474], ["N", 0.3333, 0.1667, 0.5474], ["N", 0.5, 0.5, 0.5474], ["N", 0.6667, 0.8333, 0.5474], ["N", 0.5, 0.0, 0.5474], ["N", 0.6667, 0.3333, 0.5474], ["N", 0.8333, 0.6667, 0.5474], ["N", 0.8333, 0.1667, 0.5474], ["Ga", 0.0, 0.5, 0.5042], ["Ga", 0.1667, 0.8333, 0.5042], ["Ga", 0.0, 0.0, 0.5042], ["Ga", 0.1667, 0.3333, 0.5042], ["Ga", 0.3333, 0.6667, 0.5042], ["Ga", 0.3333, 0.1667, 0.5042], ["Ga", 0.5, 0.5, 0.5042], ["Ga", 0.6667, 0.8333, 0.5042], ["Ga", 0.5, 0.0, 0.5042], ["Ga", 0.6667, 0.3333, 0.5042], ["Ga", 0.8333, 0.6667, 0.5042], ["Ga", 0.8333, 0.1667, 0.5042], ["N", 0.1667, 0.6667, 0.4901], ["N", 0.3333, 1.0, 0.4901], ["N", 0.1667, 0.1667, 0.4901], ["N", 0.3333, 0.5, 0.4901], ["N", 0.5, 0.8333, 0.4901], ["N", 0.5, 0.3333, 0.4901], ["N", 0.6667, 0.6667, 0.4901], ["N", 0.8333, 1.0, 0.4901], ["N", 0.6667, 0.1667, 0.4901], ["N", 0.8333, 0.5, 0.4901], ["N", 0.0, 0.8333, 0.4901], ["N", 1.0, 0.3333, 0.4901], ["Ga", 0.1667, 0.6667, 0.447], ["Ga", 0.3333, 1.0, 0.447], ["Ga", 0.1667, 0.1667, 0.447], ["Ga", 0.3333, 0.5, 0.447], ["Ga", 0.5, 0.8333, 0.447], ["Ga", 0.5, 0.3333, 0.447], ["Ga", 0.6667, 0.6667, 0.447], ["Ga", 0.8333, 1.0, 0.447], ["Ga", 0.6667, 0.1667, 0.447], ["Ga", 0.8333, 0.5, 0.447], ["Ga", 0.0, 0.8333, 0.447], ["Ga", 1.0, 0.3333, 0.447], ["N", 0.0, 0.5, 0.4329], ["N", 0.1667, 0.8333, 0.4329], ["N", 0.0, 0.0, 0.4329], ["N", 0.1667, 0.3333, 0.4329], ["N", 0.3333, 0.6667, 0.4329], ["N", 0.3333, 0.1667, 0.4329], ["N", 0.5, 0.5, 0.4329], ["N", 0.6667, 0.8333, 0.4329], ["N", 0.5, 0.0, 0.4329], ["N", 0.6667, 0.3333, 0.4329], ["N", 0.8333, 0.6667, 0.4329], ["N", 0.8333, 0.1667, 0.4329], ["Ga", 0.0, 0.5, 0.3897], ["Ga", 0.1667, 0.8333, 0.3897], ["Ga", 0.0, 0.0, 0.3897], ["Ga", 0.1667, 0.3333, 0.3897], ["Ga", 0.3333, 0.6667, 0.3897], ["Ga", 0.3333, 0.1667, 0.3897], ["Ga", 0.5, 0.5, 0.3897], ["Ga", 0.6667, 0.8333, 0.3897], ["Ga", 0.5, 0.0, 0.3897], ["Ga", 0.6667, 0.3333, 0.3897], ["Ga", 0.8333, 0.6667, 0.3897], ["Ga", 0.8333, 0.1667, 0.3897], ["N", 0.1667, 0.6667, 0.3756], ["N", 0.3333, 1.0, 0.3756], ["N", 0.1667, 0.1667, 0.3756], ["N", 0.3333, 0.5, 0.3756], ["N", 0.5, 0.8333, 0.3756], ["N", 0.5, 0.3333, 0.3756], ["N", 0.6667, 0.6667, 0.3756], ["N", 0.8333, 1.0, 0.3756], ["N", 0.6667, 0.1667, 0.3756], ["N", 0.8333, 0.5, 0.3756], ["N", 0.0, 0.8333, 0.3756], ["N", 1.0, 0.3333, 0.3756], ["H", 0.3333, 1.0, 0.3531], ["H", 0.1667, 0.1667, 0.3531], ["H", 0.3333, 0.5, 0.3531], ["H", 0.5, 0.8333, 0.3531], ["H", 0.6667, 0.6667, 0.3531], ["H", 0.6667, 0.1667, 0.3531], ["H", 0.8333, 0.5, 0.3531], ["H", 0.0, 0.8333, 0.3531], ["H", 1.0, 0.3333, 0.3531], ["Ga", 0.9931, 0.4905, 0.0006], ["Ga", 0.174, 0.8297, 0.9971], ["Ga", 0.9961, 0.9944, 0.0021], ["Ga", 0.1634, 0.3269, 0.0018], ["Ga", 0.3299, 0.6566, 0.9994], ["Ga", 0.3273, 0.1621, 0.9988], ["Ga", 0.5022, 0.4992, 0.9996], ["Ga", 0.6611, 0.8285, 0.0035], ["Ga", 0.4976, 0.0001, 0.0021], ["Ga", 0.6625, 0.3277, 0.9998], ["Ga", 0.8318, 0.6618, 0.0002], ["Ga", 0.8302, 0.1611, 0.0004], ["N", 0.163, 0.6584, 0.0127], ["N", 0.3289, 0.9979, 0.0146], ["N", 0.163, 0.1608, 0.0149], ["N", 0.3332, 0.4934, 0.0145], ["N", 0.4916, 0.8282, 0.0144], ["N", 0.4959, 0.3286, 0.0135], ["N", 0.6673, 0.6647, 0.0152], ["N", 0.8298, 0.9958, 0.0153], ["N", 0.6665, 0.1646, 0.0147], ["N", 0.8292, 0.4941, 0.0147], ["N", 0.0035, 0.8283, 0.0122], ["N", 0.9967, 0.3261, 0.0149], ["Ga", 0.1664, 0.666, 0.0565], ["Ga", 0.3319, 0.9998, 0.0572], ["Ga", 0.1671, 0.1663, 0.0576], ["Ga", 0.3339, 0.4994, 0.0574], ["Ga", 0.4982, 0.8325, 0.0576], ["Ga", 0.4993, 0.3325, 0.0567], ["Ga", 0.6668, 0.6657, 0.0578], ["Ga", 0.8333, 0.0003, 0.058], ["Ga", 0.6671, 0.1671, 0.0575], ["Ga", 0.8327, 0.499, 0.0574], ["Ga", 0.0012, 0.8322, 0.0565], ["Ga", 0.9996, 0.3324, 0.0576], ["N", 0.0, 0.5, 0.0714], ["N", 0.1667, 0.8333, 0.0714], ["N", 0.0, 0.0, 0.0714], ["N", 0.1667, 0.3333, 0.0714], ["N", 0.3333, 0.6667, 0.0714], ["N", 0.3333, 0.1667, 0.0714], ["N", 0.5, 0.5, 0.0714], ["N", 0.6667, 0.8333, 0.0714], ["N", 0.5, 0.0, 0.0714], ["N", 0.6667, 0.3333, 0.0714], ["N", 0.8333, 0.6667, 0.0714], ["N", 0.8333, 0.1667, 0.0714], ["Ga", 0.0, 0.5, 0.1146], ["Ga", 0.1667, 0.8333, 0.1146], ["Ga", 0.0, 0.0, 0.1146], ["Ga", 0.1667, 0.3333, 0.1146], ["Ga", 0.3333, 0.6667, 0.1146], ["Ga", 0.3333, 0.1667, 0.1146], ["Ga", 0.5, 0.5, 0.1146], ["Ga", 0.6667, 0.8333, 0.1146], ["Ga", 0.5, 0.0, 0.1146], ["Ga", 0.6667, 0.3333, 0.1146], ["Ga", 0.8333, 0.6667, 0.1146], ["Ga", 0.8333, 0.1667, 0.1146], ["N", 0.1667, 0.6667, 0.1287], ["N", 0.3333, 1.0, 0.1287], ["N", 0.1667, 0.1667, 0.1287], ["N", 0.3333, 0.5, 0.1287], ["N", 0.5, 0.8333, 0.1287], ["N", 0.5, 0.3333, 0.1287], ["N", 0.6667, 0.6667, 0.1287], ["N", 0.8333, 1.0, 0.1287], ["N", 0.6667, 0.1667, 0.1287], ["N", 0.8333, 0.5, 0.1287], ["N", 0.0, 0.8333, 0.1287], ["N", 1.0, 0.3333, 0.1287], ["Ga", 0.1667, 0.6667, 0.1718], ["Ga", 0.3333, 1.0, 0.1718], ["Ga", 0.1667, 0.1667, 0.1718], ["Ga", 0.3333, 0.5, 0.1718], ["Ga", 0.5, 0.8333, 0.1718], ["Ga", 0.5, 0.3333, 0.1718], ["Ga", 0.6667, 0.6667, 0.1718], ["Ga", 0.8333, 1.0, 0.1718], ["Ga", 0.6667, 0.1667, 0.1718], ["Ga", 0.8333, 0.5, 0.1718], ["Ga", 0.0, 0.8333, 0.1718], ["Ga", 1.0, 0.3333, 0.1718], ["N", 0.0, 0.5, 0.186], ["N", 0.1667, 0.8333, 0.186], ["N", 0.0, 0.0, 0.186], ["N", 0.1667, 0.3333, 0.186], ["N", 0.3333, 0.6667, 0.186], ["N", 0.3333, 0.1667, 0.186], ["N", 0.5, 0.5, 0.186], ["N", 0.6667, 0.8333, 0.186], ["N", 0.5, 0.0, 0.186], ["N", 0.6667, 0.3333, 0.186], ["N", 0.8333, 0.6667, 0.186], ["N", 0.8333, 0.1667, 0.186], ["Ga", 0.0, 0.5, 0.2291], ["Ga", 0.1667, 0.8333, 0.2291], ["Ga", 0.0, 0.0, 0.2291], ["Ga", 0.1667, 0.3333, 0.2291], ["Ga", 0.3333, 0.6667, 0.2291], ["Ga", 0.3333, 0.1667, 0.2291], ["Ga", 0.5, 0.5, 0.2291], ["Ga", 0.6667, 0.8333, 0.2291], ["Ga", 0.5, 0.0, 0.2291], ["Ga", 0.6667, 0.3333, 0.2291], ["Ga", 0.8333, 0.6667, 0.2291], ["Ga", 0.8333, 0.1667, 0.2291], ["N", 0.1667, 0.6667, 0.2432], ["N", 0.3333, 1.0, 0.2432], ["N", 0.1667, 0.1667, 0.2432], ["N", 0.3333, 0.5, 0.2432], ["N", 0.5, 0.8333, 0.2432], ["N", 0.5, 0.3333, 0.2432], ["N", 0.6667, 0.6667, 0.2432], ["N", 0.8333, 1.0, 0.2432], ["N", 0.6667, 0.1667, 0.2432], ["N", 0.8333, 0.5, 0.2432], ["N", 0.0, 0.8333, 0.2432], ["N", 1.0, 0.3333, 0.2432], ["H", 0.3333, 1.0, 0.2657], ["H", 0.1667, 0.1667, 0.2657], ["H", 0.3333, 0.5, 0.2657], ["H", 0.5, 0.8333, 0.2657], ["H", 0.6667, 0.6667, 0.2657], ["H", 0.6667, 0.1667, 0.2657], ["H", 0.8333, 0.5, 0.2657], ["H", 0.0, 0.8333, 0.2657], ["H", 1.0, 0.3333, 0.2657], ["O", 0.5958, 0.5673, 0.8064], ["O", 0.7518, 0.5456, 0.8616], ["O", 0.3262, 0.8252, 0.7009], ["Ti", 0.6487, 0.2926, 0.7328], ["Si", 0.8722, 0.5261, 0.8794], ["Ti", 0.0511, 0.3649, 0.8787], ["O", 0.0092, 0.8728, 0.7074], ["O", 0.2253, 0.9236, 0.748], ["Ti", 0.1265, 0.0024, 0.7346], ["N", 0.8234, 0.7505, 0.6575], ["N", 0.6338, 0.9816, 0.8738], ["O", 0.4723, 0.8142, 0.813], ["Si", 0.6544, 0.6774, 0.6715], ["Si", 0.8497, 0.3209, 0.7936], ["N", 0.2402, 0.1914, 0.7178], ["O", 0.4196, 0.393, 0.8624], ["O", 0.7063, 0.3788, 0.6586], ["Ti", 0.0583, 0.2118, 0.7667], ["O", 0.8765, 0.8673, 0.8703], ["N", 0.303, 0.1521, 0.9565], ["O", 0.1453, 0.0411, 0.9041], ["O", 0.2272, 0.8215, 0.9581], ["O", 0.6566, 0.9509, 0.7008], ["N", 0.4159, 0.4956, 0.7419], ["Ti", 0.9782, 0.7916, 0.8499], ["O", 0.0642, 0.2614, 0.806], ["O", 0.9593, 0.4348, 0.9616], ["Si", 0.5831, 0.1942, 0.8288], ["Si", 0.387, 0.3908, 0.8971], ["Si", 0.2975, 0.53, 0.7592], ["O", 0.571, 0.3602, 0.7048], ["O", 0.8994, 0.2561, 0.7658], ["N", 0.2134, 0.3039, 0.9062], ["Ti", 0.5242, 0.7201, 0.9328], ["N", 0.4348, 0.8172, 0.9188], ["O", 0.8081, 0.1401, 0.9586], ["Ti", 0.5839, 0.496, 0.8433], ["Ti", 0.0346, 0.0538, 0.8755], ["Si", 0.0618, 0.648, 0.8], ["N", 0.7794, 0.3946, 0.7701], ["O", 0.8185, 0.6283, 0.9604], ["O", 0.487, 0.0242, 0.9622], ["Ti", 0.6946, 0.8455, 0.865], ["Ti", 0.818, 0.9874, 0.9407], ["Si", 0.9531, 0.7657, 0.68], ["N", 0.4976, 0.298, 0.7582], ["O", 0.4184, 0.2213, 0.6572], ["O", 0.2468, 0.2753, 0.771], ["O", 0.6942, 0.5785, 0.7519], ["O", 0.3307, 0.69, 0.7536], ["N", 0.4121, 0.0268, 0.91], ["O", 0.8139, 0.1777, 0.6618], ["O", 0.1728, 0.3363, 0.6616], ["Ti", 0.9763, 0.4552, 0.7432], ["Ti", 0.1451, 0.1416, 0.9356], ["O", 0.6861, 0.8193, 0.9107], ["O", 0.8768, 0.6049, 0.6931], ["Ti", 0.6343, 0.4394, 0.7801], ["O", 0.6243, 0.1309, 0.7249], ["O", 0.9919, 0.5019, 0.6589], ["O", 0.3248, 0.676, 0.659], ["O", 0.0046, 0.6866, 0.8776], ["Ti", 0.7868, 0.1434, 0.7006], ["Ti", 0.2338, 0.4606, 0.9337], ["O", 0.8087, 0.4715, 0.9124], ["Si", 0.1406, 0.4269, 0.8141], ["Ti", 0.5918, 0.7489, 0.8055], ["Ti", 0.4617, 0.1813, 0.9352], ["Si", 0.5452, 0.3627, 0.6706], ["O", 0.3462, 0.6169, 0.9598], ["O", 0.4955, 0.3487, 0.9134], ["O", 0.0573, 0.649, 0.7638], ["O", 0.2873, 0.5194, 0.7959], ["O", 0.4478, 0.0436, 0.8191], ["O", 0.1361, 0.4185, 0.7482], ["Ti", 0.4993, 0.8598, 0.6802], ["Ti", 0.8221, 0.321, 0.9383], ["O", 0.9658, 0.1812, 0.8631], ["O", 0.8379, 0.2429, 0.9041], ["O", 0.4202, 0.5443, 0.9109], ["O", 0.9372, 0.0636, 0.9116], ["O", 0.6555, 0.8378, 0.963], ["Si", 0.3702, 0.9052, 0.9395], ["O", 0.2177, 0.7689, 0.8117], ["N", 0.1057, 0.5987, 0.7138], ["O", 0.6363, 0.6902, 0.7068], ["O", 0.5094, 0.9871, 0.6567], ["O", 0.1547, 0.3128, 0.9607], ["O", 0.7402, 0.8837, 0.8238], ["O", 0.0159, 0.032, 0.7608], ["O", 0.9608, 0.1682, 0.7109], ["Si", 0.3746, 0.873, 0.8253], ["O", 0.5439, 0.5239, 0.9596], ["O", 0.0491, 0.0494, 0.6603], ["N", 0.8424, 0.3624, 0.7108], ["O", 0.9193, 0.4197, 0.8653], ["O", 0.1751, 0.453, 0.8494], ["Si", 0.3591, 0.3123, 0.7439], ["O", 0.9769, 0.0061, 0.9613], ["Ti", 0.7575, 0.1738, 0.8651], ["Ti", 0.6761, 0.4926, 0.9409], ["Si", 0.4677, 0.9298, 0.8884], ["O", 0.6057, 0.2033, 0.8652], ["O", 0.5731, 0.6711, 0.8538], ["Si", 0.5903, 0.6311, 0.7403], ["O", 0.1078, 0.9713, 0.8488], ["O", 0.5973, 0.7764, 0.656], ["O", 0.0964, 0.7864, 0.6609], ["O", 0.6041, 0.7473, 0.7649], ["O", 0.5752, 0.3356, 0.8206], ["O", 0.3589, 0.857, 0.8611], ["O", 0.9571, 0.6939, 0.8153], ["Si", 0.855, 0.4577, 0.6804], ["Ti", 0.1761, 0.6741, 0.6783], ["N", 0.744, 0.2131, 0.8205], ["Ti", 0.2284, 0.761, 0.7379], ["Ti", 0.1111, 0.1912, 0.6863], ["N", 0.0145, 0.4719, 0.8048], ["N", 0.6523, 0.3181, 0.9565], ["O", 0.1136, 0.4818, 0.9115], ["N", 0.5493, 0.5104, 0.6589]]}, "structure_after_r2scan": {"lattice_angstrom": [[9.567, 5.524, 0.0], [-9.567, 5.524, 0.0], [0.0, 0.0, 45.341]], "sites_fractional": [["Ga", 0.0001, 0.5021, 0.6173], ["Ga", 0.1597, 0.8348, 0.6188], ["Ga", 0.0064, 0.0094, 0.6209], ["Ga", 0.1705, 0.3373, 0.621], ["Ga", 0.3374, 0.6703, 0.6181], ["Ga", 0.3443, 0.1777, 0.6195], ["Ga", 0.5051, 0.5045, 0.6185], ["Ga", 0.6636, 0.8344, 0.6172], ["Ga", 0.5006, 0.0042, 0.6172], ["Ga", 0.6753, 0.3427, 0.6159], ["Ga", 0.8317, 0.6819, 0.6188], ["Ga", 0.8324, 0.17, 0.6212], ["N", 0.1678, 0.671, 0.6052], ["N", 0.3301, 0.0018, 0.6062], ["N", 0.1751, 0.1746, 0.6052], ["N", 0.3357, 0.5029, 0.6054], ["N", 0.4995, 0.8374, 0.6031], ["N", 0.508, 0.3407, 0.6028], ["N", 0.6656, 0.6716, 0.6025], ["N", 0.8349, 0.0043, 0.6067], ["N", 0.6691, 0.1722, 0.6045], ["N", 0.8392, 0.5138, 0.6045], ["N", 0.002, 0.8429, 0.6043], ["N", 0.001, 0.3346, 0.6057], ["Ga", 0.1671, 0.6676, 0.5617], ["Ga", 0.3323, 0.0004, 0.5621], ["Ga", 0.168, 0.1679, 0.5624], ["Ga", 0.3335, 0.4996, 0.5621], ["Ga", 0.4999, 0.8333, 0.5609], ["Ga", 0.5006, 0.3343, 0.5608], ["Ga", 0.6663, 0.6667, 0.5607], ["Ga", 0.8341, 0.0008, 0.5626], ["Ga", 0.6676, 0.1673, 0.5614], ["Ga", 0.8343, 0.5027, 0.5614], ["Ga", 0.0001, 0.8349, 0.5616], ["Ga", 0.0004, 0.3326, 0.5623], ["N", 0.0, 0.5, 0.5474], ["N", 0.1667, 0.8333, 0.5474], ["N", 0.0, 0.0, 0.5474], ["N", 0.1667, 0.3333, 0.5474], ["N", 0.3333, 0.6667, 0.5474], ["N", 0.3333, 0.1667, 0.5474], ["N", 0.5, 0.5, 0.5474], ["N", 0.6667, 0.8333, 0.5474], ["N", 0.5, 0.0, 0.5474], ["N", 0.6667, 0.3333, 0.5474], ["N", 0.8333, 0.6667, 0.5474], ["N", 0.8333, 0.1667, 0.5474], ["Ga", 0.0, 0.5, 0.5042], ["Ga", 0.1667, 0.8333, 0.5042], ["Ga", 0.0, 0.0, 0.5042], ["Ga", 0.1667, 0.3333, 0.5042], ["Ga", 0.3333, 0.6667, 0.5042], ["Ga", 0.3333, 0.1667, 0.5042], ["Ga", 0.5, 0.5, 0.5042], ["Ga", 0.6667, 0.8333, 0.5042], ["Ga", 0.5, 0.0, 0.5042], ["Ga", 0.6667, 0.3333, 0.5042], ["Ga", 0.8333, 0.6667, 0.5042], ["Ga", 0.8333, 0.1667, 0.5042], ["N", 0.1667, 0.6667, 0.4901], ["N", 0.3333, 1.0, 0.4901], ["N", 0.1667, 0.1667, 0.4901], ["N", 0.3333, 0.5, 0.4901], ["N", 0.5, 0.8333, 0.4901], ["N", 0.5, 0.3333, 0.4901], ["N", 0.6667, 0.6667, 0.4901], ["N", 0.8333, 1.0, 0.4901], ["N", 0.6667, 0.1667, 0.4901], ["N", 0.8333, 0.5, 0.4901], ["N", 0.0, 0.8333, 0.4901], ["N", 1.0, 0.3333, 0.4901], ["Ga", 0.1667, 0.6667, 0.447], ["Ga", 0.3333, 1.0, 0.447], ["Ga", 0.1667, 0.1667, 0.447], ["Ga", 0.3333, 0.5, 0.447], ["Ga", 0.5, 0.8333, 0.447], ["Ga", 0.5, 0.3333, 0.447], ["Ga", 0.6667, 0.6667, 0.447], ["Ga", 0.8333, 1.0, 0.447], ["Ga", 0.6667, 0.1667, 0.447], ["Ga", 0.8333, 0.5, 0.447], ["Ga", 0.0, 0.8333, 0.447], ["Ga", 1.0, 0.3333, 0.447], ["N", 0.0, 0.5, 0.4329], ["N", 0.1667, 0.8333, 0.4329], ["N", 0.0, 0.0, 0.4329], ["N", 0.1667, 0.3333, 0.4329], ["N", 0.3333, 0.6667, 0.4329], ["N", 0.3333, 0.1667, 0.4329], ["N", 0.5, 0.5, 0.4329], ["N", 0.6667, 0.8333, 0.4329], ["N", 0.5, 0.0, 0.4329], ["N", 0.6667, 0.3333, 0.4329], ["N", 0.8333, 0.6667, 0.4329], ["N", 0.8333, 0.1667, 0.4329], ["Ga", 0.0, 0.5, 0.3897], ["Ga", 0.1667, 0.8333, 0.3897], ["Ga", 0.0, 0.0, 0.3897], ["Ga", 0.1667, 0.3333, 0.3897], ["Ga", 0.3333, 0.6667, 0.3897], ["Ga", 0.3333, 0.1667, 0.3897], ["Ga", 0.5, 0.5, 0.3897], ["Ga", 0.6667, 0.8333, 0.3897], ["Ga", 0.5, 0.0, 0.3897], ["Ga", 0.6667, 0.3333, 0.3897], ["Ga", 0.8333, 0.6667, 0.3897], ["Ga", 0.8333, 0.1667, 0.3897], ["N", 0.1667, 0.6667, 0.3756], ["N", 0.3333, 1.0, 0.3756], ["N", 0.1667, 0.1667, 0.3756], ["N", 0.3333, 0.5, 0.3756], ["N", 0.5, 0.8333, 0.3756], ["N", 0.5, 0.3333, 0.3756], ["N", 0.6667, 0.6667, 0.3756], ["N", 0.8333, 1.0, 0.3756], ["N", 0.6667, 0.1667, 0.3756], ["N", 0.8333, 0.5, 0.3756], ["N", 0.0, 0.8333, 0.3756], ["N", 1.0, 0.3333, 0.3756], ["H", 0.3333, 1.0, 0.3531], ["H", 0.1667, 0.1667, 0.3531], ["H", 0.3333, 0.5, 0.3531], ["H", 0.5, 0.8333, 0.3531], ["H", 0.6667, 0.6667, 0.3531], ["H", 0.6667, 0.1667, 0.3531], ["H", 0.8333, 0.5, 0.3531], ["H", 0.0, 0.8333, 0.3531], ["H", 1.0, 0.3333, 0.3531], ["Ga", 0.9934, 0.4904, 0.0004], ["Ga", 0.1751, 0.829, 0.9969], ["Ga", 0.9961, 0.9938, 0.0018], ["Ga", 0.1633, 0.3264, 0.0016], ["Ga", 0.3304, 0.6554, 0.9987], ["Ga", 0.3281, 0.1616, 0.9988], ["Ga", 0.5026, 0.4981, 0.9995], ["Ga", 0.6614, 0.828, 0.0029], ["Ga", 0.498, 0.9995, 0.0017], ["Ga", 0.6635, 0.3273, 0.9996], ["Ga", 0.8321, 0.6615, 0.0002], ["Ga", 0.8304, 0.1609, 0.0], ["N", 0.164, 0.6578, 0.0126], ["N", 0.3298, 0.9972, 0.0145], ["N", 0.1632, 0.1602, 0.0148], ["N", 0.3334, 0.4926, 0.0144], ["N", 0.492, 0.8275, 0.014], ["N", 0.4969, 0.328, 0.0136], ["N", 0.6675, 0.6646, 0.0151], ["N", 0.8299, 0.9956, 0.0151], ["N", 0.6667, 0.1638, 0.0146], ["N", 0.8296, 0.4938, 0.0146], ["N", 0.0045, 0.8282, 0.0121], ["N", 0.9967, 0.3257, 0.0148], ["Ga", 0.1665, 0.6658, 0.0563], ["Ga", 0.332, 0.9998, 0.0571], ["Ga", 0.1671, 0.1662, 0.0575], ["Ga", 0.3339, 0.4994, 0.0572], ["Ga", 0.4981, 0.8324, 0.0573], ["Ga", 0.4995, 0.3325, 0.0567], ["Ga", 0.6668, 0.6659, 0.0576], ["Ga", 0.8331, 0.0003, 0.0578], ["Ga", 0.6671, 0.167, 0.0574], ["Ga", 0.8326, 0.4989, 0.0573], ["Ga", 0.0013, 0.8322, 0.0564], ["Ga", 0.9994, 0.3323, 0.0575], ["N", 0.0, 0.5, 0.0714], ["N", 0.1667, 0.8333, 0.0714], ["N", 0.0, 0.0, 0.0714], ["N", 0.1667, 0.3333, 0.0714], ["N", 0.3333, 0.6667, 0.0714], ["N", 0.3333, 0.1667, 0.0714], ["N", 0.5, 0.5, 0.0714], ["N", 0.6667, 0.8333, 0.0714], ["N", 0.5, 0.0, 0.0714], ["N", 0.6667, 0.3333, 0.0714], ["N", 0.8333, 0.6667, 0.0714], ["N", 0.8333, 0.1667, 0.0714], ["Ga", 0.0, 0.5, 0.1146], ["Ga", 0.1667, 0.8333, 0.1146], ["Ga", 0.0, 0.0, 0.1146], ["Ga", 0.1667, 0.3333, 0.1146], ["Ga", 0.3333, 0.6667, 0.1146], ["Ga", 0.3333, 0.1667, 0.1146], ["Ga", 0.5, 0.5, 0.1146], ["Ga", 0.6667, 0.8333, 0.1146], ["Ga", 0.5, 0.0, 0.1146], ["Ga", 0.6667, 0.3333, 0.1146], ["Ga", 0.8333, 0.6667, 0.1146], ["Ga", 0.8333, 0.1667, 0.1146], ["N", 0.1667, 0.6667, 0.1287], ["N", 0.3333, 1.0, 0.1287], ["N", 0.1667, 0.1667, 0.1287], ["N", 0.3333, 0.5, 0.1287], ["N", 0.5, 0.8333, 0.1287], ["N", 0.5, 0.3333, 0.1287], ["N", 0.6667, 0.6667, 0.1287], ["N", 0.8333, 1.0, 0.1287], ["N", 0.6667, 0.1667, 0.1287], ["N", 0.8333, 0.5, 0.1287], ["N", 0.0, 0.8333, 0.1287], ["N", 1.0, 0.3333, 0.1287], ["Ga", 0.1667, 0.6667, 0.1718], ["Ga", 0.3333, 1.0, 0.1718], ["Ga", 0.1667, 0.1667, 0.1718], ["Ga", 0.3333, 0.5, 0.1718], ["Ga", 0.5, 0.8333, 0.1718], ["Ga", 0.5, 0.3333, 0.1718], ["Ga", 0.6667, 0.6667, 0.1718], ["Ga", 0.8333, 1.0, 0.1718], ["Ga", 0.6667, 0.1667, 0.1718], ["Ga", 0.8333, 0.5, 0.1718], ["Ga", 0.0, 0.8333, 0.1718], ["Ga", 1.0, 0.3333, 0.1718], ["N", 0.0, 0.5, 0.186], ["N", 0.1667, 0.8333, 0.186], ["N", 0.0, 0.0, 0.186], ["N", 0.1667, 0.3333, 0.186], ["N", 0.3333, 0.6667, 0.186], ["N", 0.3333, 0.1667, 0.186], ["N", 0.5, 0.5, 0.186], ["N", 0.6667, 0.8333, 0.186], ["N", 0.5, 0.0, 0.186], ["N", 0.6667, 0.3333, 0.186], ["N", 0.8333, 0.6667, 0.186], ["N", 0.8333, 0.1667, 0.186], ["Ga", 0.0, 0.5, 0.2291], ["Ga", 0.1667, 0.8333, 0.2291], ["Ga", 0.0, 0.0, 0.2291], ["Ga", 0.1667, 0.3333, 0.2291], ["Ga", 0.3333, 0.6667, 0.2291], ["Ga", 0.3333, 0.1667, 0.2291], ["Ga", 0.5, 0.5, 0.2291], ["Ga", 0.6667, 0.8333, 0.2291], ["Ga", 0.5, 0.0, 0.2291], ["Ga", 0.6667, 0.3333, 0.2291], ["Ga", 0.8333, 0.6667, 0.2291], ["Ga", 0.8333, 0.1667, 0.2291], ["N", 0.1667, 0.6667, 0.2432], ["N", 0.3333, 1.0, 0.2432], ["N", 0.1667, 0.1667, 0.2432], ["N", 0.3333, 0.5, 0.2432], ["N", 0.5, 0.8333, 0.2432], ["N", 0.5, 0.3333, 0.2432], ["N", 0.6667, 0.6667, 0.2432], ["N", 0.8333, 1.0, 0.2432], ["N", 0.6667, 0.1667, 0.2432], ["N", 0.8333, 0.5, 0.2432], ["N", 0.0, 0.8333, 0.2432], ["N", 1.0, 0.3333, 0.2432], ["H", 0.3333, 1.0, 0.2657], ["H", 0.1667, 0.1667, 0.2657], ["H", 0.3333, 0.5, 0.2657], ["H", 0.5, 0.8333, 0.2657], ["H", 0.6667, 0.6667, 0.2657], ["H", 0.6667, 0.1667, 0.2657], ["H", 0.8333, 0.5, 0.2657], ["H", 0.0, 0.8333, 0.2657], ["H", 1.0, 0.3333, 0.2657], ["O", 0.5948, 0.5624, 0.8057], ["O", 0.7479, 0.5407, 0.8614], ["O", 0.3259, 0.8242, 0.7011], ["Ti", 0.653, 0.2894, 0.7327], ["Si", 0.873, 0.5326, 0.8793], ["Ti", 0.0493, 0.3715, 0.8782], ["O", 0.0124, 0.8734, 0.7074], ["O", 0.2277, 0.923, 0.7485], ["Ti", 0.1281, 0.0012, 0.7352], ["N", 0.8249, 0.7507, 0.6577], ["N", 0.6357, 0.9783, 0.8736], ["O", 0.4744, 0.8104, 0.8131], ["Si", 0.6557, 0.6764, 0.6718], ["Si", 0.8544, 0.3201, 0.7935], ["N", 0.2416, 0.1879, 0.7177], ["O", 0.4182, 0.3868, 0.8621], ["O", 0.7095, 0.3788, 0.6586], ["Ti", 0.0635, 0.2115, 0.7679], ["O", 0.8817, 0.8734, 0.8696], ["N", 0.3056, 0.1501, 0.9565], ["O", 0.1375, 0.0338, 0.905], ["O", 0.2311, 0.8211, 0.9582], ["O", 0.6586, 0.949, 0.7], ["N", 0.4183, 0.4926, 0.7418], ["Ti", 0.9862, 0.8028, 0.8488], ["O", 0.0714, 0.2631, 0.8069], ["O", 0.9616, 0.4383, 0.9612], ["Si", 0.5856, 0.1914, 0.8281], ["Si", 0.391, 0.3875, 0.8969], ["Si", 0.3004, 0.528, 0.759], ["O", 0.5745, 0.3574, 0.7049], ["O", 0.9046, 0.2544, 0.766], ["N", 0.2196, 0.2992, 0.907], ["Ti", 0.5242, 0.7176, 0.9323], ["N", 0.4375, 0.8171, 0.9183], ["O", 0.8094, 0.1419, 0.9583], ["Ti", 0.5821, 0.493, 0.8428], ["Ti", 0.0367, 0.0593, 0.8757], ["Si", 0.0649, 0.6475, 0.7999], ["N", 0.7825, 0.3916, 0.7696], ["O", 0.819, 0.6295, 0.9603], ["O", 0.4901, 0.0249, 0.9617], ["Ti", 0.6959, 0.8419, 0.8648], ["Ti", 0.8175, 0.9878, 0.9405], ["Si", 0.9548, 0.7656, 0.6801], ["N", 0.5007, 0.2952, 0.758], ["O", 0.4227, 0.2214, 0.6568], ["O", 0.2515, 0.2704, 0.7714], ["O", 0.6965, 0.5746, 0.7515], ["O", 0.3345, 0.6882, 0.753], ["N", 0.4144, 0.0261, 0.9098], ["O", 0.8134, 0.1755, 0.6612], ["O", 0.1748, 0.3346, 0.6615], ["Ti", 0.9808, 0.4537, 0.7431], ["Ti", 0.1465, 0.1386, 0.9363], ["O", 0.6856, 0.8136, 0.9101], ["O", 0.879, 0.6044, 0.6928], ["Ti", 0.6368, 0.4357, 0.7799], ["O", 0.6281, 0.1275, 0.7249], ["O", 0.9941, 0.5018, 0.6588], ["O", 0.3238, 0.6737, 0.659], ["O", 0.0014, 0.6949, 0.8775], ["Ti", 0.7899, 0.1422, 0.7], ["Ti", 0.236, 0.454, 0.9335], ["O", 0.8113, 0.4754, 0.9123], ["Si", 0.1457, 0.4289, 0.8144], ["Ti", 0.5929, 0.7443, 0.8053], ["Ti", 0.4643, 0.1795, 0.9352], ["Si", 0.5483, 0.3619, 0.6708], ["O", 0.3498, 0.615, 0.9593], ["O", 0.5002, 0.3463, 0.9131], ["O", 0.059, 0.6472, 0.7637], ["O", 0.2913, 0.5188, 0.7957], ["O", 0.4517, 0.0407, 0.8178], ["O", 0.1396, 0.4147, 0.7481], ["Ti", 0.4989, 0.8572, 0.6806], ["Ti", 0.8251, 0.3241, 0.938], ["O", 0.9691, 0.1863, 0.863], ["O", 0.8384, 0.2472, 0.9032], ["O", 0.4245, 0.5422, 0.9101], ["O", 0.9326, 0.0655, 0.9112], ["O", 0.6556, 0.8359, 0.9625], ["Si", 0.3728, 0.9041, 0.9391], ["O", 0.2217, 0.7685, 0.811], ["N", 0.1066, 0.5968, 0.7141], ["O", 0.638, 0.6887, 0.707], ["O", 0.507, 0.9827, 0.6567], ["O", 0.1529, 0.3093, 0.9608], ["O", 0.7426, 0.878, 0.8236], ["O", 0.0158, 0.0307, 0.7608], ["O", 0.9619, 0.164, 0.7095], ["Si", 0.3779, 0.8713, 0.8249], ["O", 0.5426, 0.5174, 0.9596], ["O", 0.0543, 0.0478, 0.66], ["N", 0.8463, 0.3595, 0.7104], ["O", 0.9245, 0.4304, 0.8649], ["O", 0.179, 0.4568, 0.8496], ["Si", 0.3618, 0.3093, 0.7441], ["O", 0.9764, 0.0056, 0.9612], ["Ti", 0.7574, 0.1713, 0.8649], ["Ti", 0.678, 0.4931, 0.9409], ["Si", 0.47, 0.9293, 0.8879], ["O", 0.6048, 0.197, 0.8645], ["O", 0.5745, 0.6663, 0.8536], ["Si", 0.5929, 0.6282, 0.7405], ["O", 0.1131, 0.9834, 0.8482], ["O", 0.597, 0.7737, 0.656], ["O", 0.0971, 0.7858, 0.6607], ["O", 0.6075, 0.7455, 0.7648], ["O", 0.5769, 0.3322, 0.8201], ["O", 0.3606, 0.8575, 0.8607], ["O", 0.9622, 0.6966, 0.8152], ["Si", 0.8577, 0.4571, 0.6805], ["Ti", 0.1776, 0.6751, 0.6788], ["N", 0.7482, 0.2131, 0.8205], ["Ti", 0.2303, 0.7594, 0.7385], ["Ti", 0.1141, 0.1891, 0.6861], ["N", 0.0189, 0.4721, 0.8047], ["N", 0.6555, 0.3181, 0.9565], ["O", 0.1159, 0.4783, 0.912], ["N", 0.5519, 0.5094, 0.659]]}, "definitions": "The barrier for holes is the channel's valence edge less the insulator's, and that for electrons is the insulator's conduction edge less the channel's. By our own rule, the glass's valence edge passes over one filled level for every 20 anions, which in oxides usually puts it 0.2 to 0.7 eV under the highest, and with nitrogen can put it further. Its conduction edge passes over up to as many empty levels that are spread over fewer than ten atoms.", "run_times": ["r²SCAN and HSE06 on the channel's crystal (4 atoms): 11 s on 16 vCPUs (Intel Xeon).", "melt, quench and vibrations of the glass with PET-MAD, 6 runs (113 atoms): 1,363 to 2,914 s each on 4 vCPUs (AMD EPYC, Intel Xeon).", "r²SCAN relaxation of the glass in the DFT code, 6 runs (113 atoms): 298 to 844 s each on 16 vCPUs (Intel Xeon).", "levels of the glass in the DFT code, once with HSE06 and twice with dielectric-dependent PBE0, 6 runs (113 atoms): 553 to 2,884 s each on 16 vCPUs (AMD EPYC, Intel Xeon).", "melt and quench of the insulator on the channel with PET-MAD, 10 runs (289 atoms): 1,116 to 4,372 s each on 16 vCPUs (AMD EPYC).", "r²SCAN relaxation of the stack in the DFT code, 10 runs (379 atoms): 285 to 872 s each on 16 vCPUs (AMD EPYC, Intel Xeon)."]}